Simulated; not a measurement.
{"formula": "Hf2SnC", "space_group": "P6_3/mmc", "property": "Raman spectrum", "method": {"name": "harmonic modes at Γ, from force constants by perturbation theory in r²SCAN", "program": "The DFT code, with our own scripts for the modes and their symmetries", "known_error": "In our tests on 8 metals, half of 23 measured Raman lines were met within 2.1%, but three were 13 to 15% off."}, "notes": ["The lines' areas aren't calculated.", "The k-points can move a metal's low modes far: in our tests a denser mesh raised one by half in one metal, and made a large imaginary one real in another.", "The values leave out spin–orbit coupling."], "caution": "Some of these results are doubtful; see the notes after them.", "values": {"lines_allowed_by_symmetry": 4, "strongest_line_cm-1": null, "strongest_line_percent_of_area": null, "strongest_line_efficiency_1e-9_per_cm_per_sr": null, "total_efficiency_1e-9_per_cm_per_sr": null, "lines": [{"frequency_cm-1": 70, "symmetry": "E2g", "kinetic_energy_and_motion": "Sn 96%"}, {"frequency_cm-1": 128, "symmetry": "E2g", "kinetic_energy_and_motion": "Hf 96%"}, {"frequency_cm-1": 132, "symmetry": "E1g", "kinetic_energy_and_motion": "Hf 100%"}, {"frequency_cm-1": 178, "symmetry": "A1g", "kinetic_energy_and_motion": "Hf 100%"}], "optical_modes_by_where_symmetry_allows_them": {"Raman": "A1g + E1g + 2E2g", "infrared": "2A2u + 2E1u", "neither Raman nor infrared": "2B1g + 2B2u + 2E2u"}}, "structure": {"cell": {"a": 3.329, "c": 14.432}, "sites": [["Hf", "4f", "1/3", "2/3", 0.585], ["Sn", "2c", "1/3", "2/3", 0.25], ["C", "2a", 0, 0, 0]], "relaxed_in": "r²SCAN", "starting_structure": "a calculated one from the Materials Project"}, "ground_state": {"method": "r²SCAN", "program": "dft", "energy_above_hull_meV_per_atom": 0, "magnetic_order": "none"}, "notes_on_the_results": {"notes": ["In r²SCAN the crystal has no gap, so any laser would be in resonance.", "A separate calculation of its harmonic spectrum, by frozen waves, found no imaginary mode at its own wavevectors."]}, "run_times": {"this_property": ["r²SCAN DFPT Γ-point phonons with their ground state (8 atoms, 900 k-points): 7.0 min on 16 vCPUs (AMD EPYC)."]}}